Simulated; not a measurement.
{"formula": "InVO4", "space_group": "Cmcm", "property": "point defect", "of": {"defect": "In on V's site"}, "method": {"name": "r²SCAN supercell at one k-point, searched from several starting structures in PBEsol, relaxed in VASP, given its energies by single points in our DFT code, corrected for its size, and set against HSE06's band edges", "program": "VASP 6.6.1 for the supercells' structures, with our DFT code for their energies, our DFT code for the band edges and the permittivity, our DFT code for the search for higher spins, and pydefect 0.10.1 for the correction", "known_error": "This sort of defect wasn't checked systematically, but donors' levels deeper than 0.1 eV were 0.4 eV from measured ones on average, and anion vacancies' 0.6 eV; formation energies were 0.5 eV off for Schottky and Frenkel pairs, nearly all in halides, and a like calculation of neutral oxygen vacancies was 0.8 eV off. All those tests but the oxygen vacancies' had VASP's energies for the supercells, and not our DFT code's. For those energies the cells weren't relaxed again in our DFT code, which would usually change the energies only slightly."}, "notes": ["Charges from +4 to −2 were calculated, in a supercell of 72 atoms whose images lie 9.6 Å apart. There, at one mean-value k-point, away from Γ, VASP relaxed 23 defect structures with PBEsol, and then, with r²SCAN, the best at each charge that the defect held. A relaxation stops, often at its first step in the second functional, once it is predicted to gain under 4 meV more in the first or 8 meV in the second, and that gain is counted. One that runs out of steps may have up to 50 meV left. The size correction (after Kumagai and Oba) uses a static permittivity of 7.9 to 10.8 by axis.", "The remaining notes are on the crystal's structure and ground state.", "In our tests on thirteen oxides of pentavalent V, the gap in r²SCAN was from 13% narrower than the measured one to 30% wider, and more often wider."], "caution": "Some of these results are doubtful; see the notes after them.", "structure": {"cell": {"a": 5.745, "b": 8.523, "c": 6.645}, "sites": [["In", "4a", 0, 0, 0], ["V", "4c", 0, 0.3599, 0.25], ["O", "8f", 0, 0.248, 0.0458], ["O", "8g", 0.2431, 0.9752, 0.25]], "relaxed_in": "r²SCAN", "starting_structure": "a measured one from the Crystallography Open Database"}, "values": {"host_band_gap_eV": 4.71, "stable_charges": null, "transition_levels": [{"charges": "+3/+2", "above_valence_band_eV": 0.41, "below_conduction_band_eV": 4.3}, {"charges": "+2/+1", "above_valence_band_eV": 1.84, "below_conduction_band_eV": 2.87}, {"charges": "+1/0", "above_valence_band_eV": null, "below_conduction_band_eV": null}, {"charges": "0/-2", "above_valence_band_eV": null, "below_conduction_band_eV": null}], "formation_energy_with_fermi_level_at_valence_band_top_eV": {"+4": -0.39, "+3": -0.52, "+2": -0.11, "+1": 1.73, "0": null, "-1": 7.0, "-2": 9.54}, "formation_energy_with_fermi_level_in_mid_gap_eV": null, "growth_for_these_energies": {"favours_the_defect": "most", "chemical_potentials_from_elements_at_0_K_eV": {"In": -2.98, "V": -6.31}, "in_equilibrium_with": ["O₂ gas at 1000 K and 1 bar", "solid In₂O₃ from the Materials Project"]}, "opposite_growth": {"chemical_potentials_from_elements_at_0_K_eV": {"In": -1.91, "V": -3.98}, "in_equilibrium_with": ["solid V₉O₁₇", "solid V₆O₁₃ from the Materials Project"], "adds_to_formation_energy_eV": 1.26}, "unpaired_electrons": {"+3": 1, "+2": 2, "+1": 1, "0": 0, "-2": 0}}, "ground_state": {"method": "r²SCAN", "program": "our DFT code", "energy_above_hull_meV_per_atom": 0, "magnetic_order": "none"}, "notes_on_the_results": {"notes": ["Aligned by the mean electrostatic potential, HSE06's valence-band top lies 0.67 eV below r²SCAN's, and its conduction-band bottom 0.47 eV above r²SCAN's, whose gap is 3.57 eV with the supercell's settings. Unless it is said below, a deep level stays put while those edges move, so its depth changes by that edge's shift.", "The formation energies and levels are from single points in our DFT code with r²SCAN, at the same k-point, on the structures that VASP relaxed: the perfect cell's and the defect's at charges of +4, +3, +2, +1, 0, −1 and −2. The elements' energies are our DFT code's too, as the chemical potentials are. The structures, the spins, the orbitals that decide which states count and the relaxation that follows a capture are VASP's. So are r²SCAN's own gap and band edges above, and the energy by which the perfect crystal traps a carrier, which therefore compares only roughly with the energies here.", "At a charge of −2, it has 4 O at 1.98 to 2.06 Å, where V had 4 O at 1.66 to 1.77 Å. At a charge of +1, with one unpaired electron and 96% of the atoms' spin on two O, it has 4 O at 2.00 to 2.11 Å, where V had 4 O at 1.66 to 1.77 Å (of which 2 O are now 3.44 Å away), and lies 2.3 Å off the site, and 2 O atoms have moved 0.7 Å off their sites. At a charge of +2, with two unpaired electrons and 93% of the atoms' spin on two O, it has 4 O at 2.02 to 2.11 Å, where V had 4 O at 1.66 to 1.77 Å (of which 2 O are now 3.22 to 3.59 Å away), and lies 2.5 Å off the site, and one O atom has moved 1.3 Å towards the defect's site. At a charge of +3, with one unpaired electron and 96% of the atoms' spin on two O, it has 4 O at 2.01 to 2.30 Å, where V had 4 O at 1.66 to 1.77 Å (of which 2 O are now 3.15 to 3.52 Å away), and lies 2.7 Å off the site, and one O atom has moved 1.7 Å off its site.", "At a charge of 0 it or the atoms near it can rearrange, but the best such structure that was found misses being stable by 0.48 eV where it comes nearest: it has 4 O at 1.91 to 2.16 Å, where V had 4 O at 1.66 to 1.77 Å, and lies 0.8 Å off the site.", "Where a closed shell's last filled and first empty orbitals lay close in energy and were at least partly localised, our DFT code relaxed it in r²SCAN both without spin and as a triplet. For the charge of +4, where they lay 0.54 eV apart, the triplet was then relaxed in VASP too, and there it lies 0.33 eV lower than the closed shell, and so takes its place. No state with opposed spins and no net moment was sought.", "At a charge of −2 the defect can capture a hole from the valence-band top, which frees 2.54 eV. Its luminescence isn't settled, since the run at a charge of −1 with the atoms held didn't finish. This capture is at the level (−1/−2), 2.54 eV above the valence-band top and 2.17 eV below the conduction-band bottom. That isn't among the levels above, since the state at a charge of −1 misses being stable by 0.06 eV where it comes nearest. In that state, with one unpaired electron and 83% of the atoms' spin on two O, it has 4 O at 2.02 Å, where V had 4 O at 1.66 to 1.77 Å.", "The closed shell at a charge of 0 came out unstable beside a stable open one, from whose structure it wasn't started. So a lower form or spin of it may have been missed, and its energy and levels aren't settled. That charge may be the lowest in mid-gap, so the energy there isn't settled.", "These numbers aren't settled, and are only for information. The charges that came out stable are +3, +2, +1 and −2. With the Fermi level at the valence-band top, the formation energy came out at 4.81 eV at a charge of 0. Counted from the valence-band top, the runs put the level (+1/−2) at 2.60 eV. In mid-gap the formation energy came out at 4.09 eV.", "O₂ is taken as no richer than at 1000 K and 1 bar, and all else is at 0 K. With the Fermi level less than 0.17 eV above the valence-band top its energy is below zero, so it would form until it had pushed the Fermi level back.", "At a charge of +4, where it isn't stable, the last carriers may be the band's own, which only so small a cell holds near the defect. The size correction reaches 3.2 eV, so the energy at a charge of +4 and +3 is less sure. The level (+3/+2) lies inside r²SCAN's own valence band, and would leave the gap if it moved with that edge to HSE06's. By this method, the last hole at a charge of +3 is bound hardly more deeply, if at all, than one that traps itself in the perfect crystal, which gains 0.33 eV with its self-interaction avoided. So it may belong or pass to the host, and that charge may not be stable. Each charge's spin was chosen in PBEsol, unless a triplet was run as above, and at a k-point that splits degenerate levels, so a higher one may be the true one. At a charge of +1, +2 and +3 it has moved so far that it is really an interstitial beside a vacancy. Only the nearest neighbours are listed, so longer bonds may be left out. In such a compound of V, HSE06's gap may be too wide as well as too narrow, and the levels' depths err with it. The edges' error also passes into the formation energies of charged states, and of those with a shallow or localised carrier."]}, "run_times": {"this_property": ["Our DFT code, r²SCAN single point, 9 runs: from 9 s (12 atoms, 60 k-points) to 2.9 min (72 atoms, 1 k-point, spin-polarised, charged cell) on 4 vCPUs (Intel Xeon), summing to 8.6 min.", "Our DFT code, HSE06 single point with band energies (12 atoms, 45 k-points, bands at 1 k-point): 47 s on 16 vCPUs (Intel Xeon).", "Our DFT code, r²SCAN single point with band energies (12 atoms, 180 k-points, bands at 4 k-points): 18 s on 4 vCPUs (Intel Xeon).", "Our DFT code, r²SCAN DFPT Γ-point phonons, permittivity and Born charges with their ground state (12 atoms, 60 k-points, further k-points of its own for the field's response): 28 s on 16 vCPUs (AMD EPYC).", "pydefect, finite-size charge corrections, 26 runs: 2 to 4 s each on 4 vCPUs, summing to 72 s.", "Our DFT code, r²SCAN relaxation of a supercell's atoms, to compare its spins, 2 runs (72 atoms, 1 k-point): 97 s (4 steps) and 18 min (spin-polarised, 10 steps) on 4 vCPUs (Intel Xeon).", "Its runs, timed or not, include those on the perfect crystal, and any on an element, but not those behind its hull of competing phases."]}}